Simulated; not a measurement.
{"formula": "TlNiInCl6", "space_group": "P312", "property": "electric field gradients and quadrupole couplings", "method": {"name": "r²SCAN+U+rVV10 (U = 2.4 eV on Ni)", "program": "our DFT code", "known_error": "In our tests on 74 crystals, none a known magnet or with a U, 83 quadrupole couplings lay typically 10% from the measured ones, but small ones can be far off, and in four salts with nearly degenerate d orbitals Fe's Mössbauer splittings were mostly 1.6 to 3 times too large."}, "notes": ["The gradients are for atoms at rest. Vzz is the tensor's principal value of largest size. A coupling is the size of eQVzz/h, for the isotope's tabulated quadrupole moment Q (Stone, IAEA, INDC(NDS)-0833, 2021).", "Spin–orbit coupling is left out, which can move the gradients at and beside Tl and In. In our tests it moved some heavy elements' by next to nothing, and Bi's in Bi₂Se₃ by over half.", "The gradient at Ni is less sure than the known error says. In our repeats of gradients over 0.3 × 10²¹ V/m² that passed our other checks, our DFT code's and VASP's sizes differed by over a quarter at 17 of 48 sites of Ni and 12 of 44 of Ir, against 4% of all others.", "We haven't compared a gradient at Tl with measurement, so the known error doesn't cover it.", "The gradients are those of the magnetic state, whose order, uneven filling of the orbitals or slight distortion can give a site a gradient or an asymmetry that the structure's symmetry forbids. Where it makes a site's atoms differ, the largest is given. An NQR line leaves out the hyperfine field of that order, which would split it.", "The remaining notes are on the crystal's structure and ground state.", "In our tests on five chlorides and bromides, the gap in r²SCAN with a U was up to 1.5 eV too narrow.", "r²SCAN+U+rVV10 can choose the wrong magnetic order, or give one to a crystal that really has none."], "structure": {"cell": {"a": 6.38, "c": 7.031}, "sites": [["Tl", "1a", 0, 0, 0], ["Ni", "1d", "1/3", "2/3", 0.5], ["In", "1f", "2/3", "1/3", 0.5], ["Cl", "6l", 0.013, 0.3733, 0.7004]], "relaxed_in": "r²SCAN+U+rVV10 (U = 2.4 eV on Ni)", "starting_structure": "a calculated one from the Alexandria database"}, "values": {"sites": {"Tl": {"Vzz_1e21_V_per_m2": -6.82, "asymmetry": 0.0}, "Ni": {"Vzz_1e21_V_per_m2": 0.24, "asymmetry": 0.0, "isotope": "61Ni", "quadrupole_coupling_size_MHz": 0.942, "highest_NQR_line_MHz": 0.471}, "In": {"Vzz_1e21_V_per_m2": 1.24, "asymmetry": 0.0, "isotope": "115In", "quadrupole_coupling_size_MHz": 23.1, "highest_NQR_line_MHz": 3.84}, "Cl": {"Vzz_1e21_V_per_m2": -11.2, "asymmetry": 0.51, "Vzz_axis": "at 90° to its shortest bond (to Ni)", "isotope": "35Cl", "quadrupole_coupling_size_MHz": 22.0, "highest_NQR_line_MHz": 11.5}}}, "ground_state": {"method": "r²SCAN+U+rVV10", "program": "our DFT code", "energy_above_hull_meV_per_atom": 28, "magnetic_order": "antiferromagnetic"}, "notes_on_the_results": {"notes": ["By Löwdin's projections, Cl's p orbital along the axis of Vzz holds 1.95 electrons, and the two across it 1.76 each on average. These counts move charge from anions to cations, so they compare only between sites with like neighbours, and to about 0.03 electron. In our tests an imbalance of under 0.2 electron followed the gradient poorly."]}, "run_times": {"this_property": ["Our DFT code, r²SCAN+U+rVV10 single point with electric field gradients (18 atoms, 96 k-points, spin-polarised): 45 s on 16 vCPUs (Intel Xeon).", "Our DFT code, r²SCAN+U+rVV10 single point (18 atoms, 96 k-points, spin-polarised): 66 s on 16 vCPUs (Intel Xeon).", "Together these used 30 vCPU-minutes."]}}